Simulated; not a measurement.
{"formula": "SrSn(SO4)2", "space_group": "P-3", "property": "dielectric response", "method": {"name": "r²SCAN perturbation theory, at 0 K", "program": "dft", "known_error": "In our tests against measurements, in r²SCAN, electronic permittivities of main-group and closed-shell compounds were typically 4% too high (65 crystals)."}, "notes": ["The indices and the reflectance, at normal incidence, hold well below the gap and above the vibrations, and the polarisability is by Clausius and Mossotti's relation. A single permittivity is a mean over directions, and the single index and the reflectance follow from the mean electronic permittivity. The principal indices are listed lowest first, and the birefringence is their spread.", "Tensors have x along a and y in the plane of a and b, and a Born tensor is that of the atom at its site's listed position, with a row for each direction of the field. An element's sites are numbered in the structure's order.", "The listed frequencies are harmonic, at Γ and transverse, with each degenerate set given once, and a negative one is imaginary. Stability away from Γ wasn't calculated.", "The values leave out spin–orbit coupling.", "The remaining notes are on the crystal's structure and ground state.", "The gap in r²SCAN is typically 20 to 30% too narrow, by our tests."], "caution": "Some of these results are doubtful; see the notes after them.", "values": {"static_permittivity": null, "electronic_permittivity": 2.93, "ionic_permittivity": null, "refractive_index": 1.71, "principal_refractive_indices": [1.701, 1.701, 1.733], "birefringence": 0.033, "reflectance_below_the_gap": 0.069, "electronic_polarisability_Å3_per_formula_unit": 17.4, "static_permittivity_tensor": null, "electronic_permittivity_tensor": [[2.89, 0, 0], [0, 2.89, 0], [0, 0, 3.0]], "born_charges_e": [{"site": "Sr", "mean": 2.57, "tensor": [[2.49, 0.04, 0], [-0.04, 2.49, 0], [0, 0, 2.74]]}, {"site": "Sn", "mean": 3.52, "tensor": [[2.91, 0.13, 0], [-0.13, 2.91, 0], [0, 0, 4.75]]}, {"site": "S", "mean": 4.16, "tensor": [[4.66, -0.35, 0], [0.35, 4.66, 0], [0, 0, 3.16]]}, {"site": "O1", "mean": -1.68, "tensor": [[-1.39, 0.09, 0], [-0.09, -1.39, 0], [0, 0, -2.26]]}, {"site": "O2", "mean": -1.84, "tensor": [[-0.88, -0.06, 0.03], [-0.17, -3.1, 1.01], [0.01, 0.75, -1.55]]}], "infrared_active_frequencies_cm-1": [-83, 68, 71, 107, 131, 184, 432, 599, 602, 980, 1031, 1141], "permittivity_that_each_adds": null, "other_optical_frequencies_cm-1": [71, 108, 163, 198, 437, 604, 617, 992, 1063, 1185], "highest_polar_longitudinal_frequency_cm-1": 1208}, "structure": {"cell": {"a": 5.243, "c": 7.817}, "sites": [["Sr", "1a", 0, 0, 0], ["Sn", "1b", 0, 0, 0.5], ["S", "2d", "1/3", "2/3", 0.2033], ["O", "2d", "1/3", "2/3", 0.0151], ["O", "6g", 0.1398, 0.3615, 0.2661]], "relaxed_in": "r²SCAN", "starting_structure": "a calculated one from the Alexandria database"}, "ground_state": {"method": "r²SCAN", "program": "dft", "energy_above_hull_meV_per_atom": 105, "magnetic_order": "none"}, "notes_on_the_results": {"notes": ["The static permittivity is too unsure to count as a result. A vibration at Γ is imaginary, at 83i cm⁻¹, so in r²SCAN the crystal would distort, unless zero-point motion or heat holds it. The ions' response holds only at a minimum. From the electrons and the real vibrations alone, the static permittivity would be 12.6 in the plane of a and b and 17.8 along c, with a mean of 14.3. That leaves out a polar vibration that came out imaginary or at zero, so a real crystal's value may be far higher for a field along that vibration's dipole.", "The lowest optical vibration's kinetic energy is 76% O and 21% Sr, and the highest one's 55% O and 45% S.", "By site, the lowest vibration's kinetic energy is 42% O1, 34% O2 and 21% Sr.", "The structure's symmetry forbids piezoelectricity."]}, "run_times": {"this_property": ["r²SCAN DFPT Γ-point phonons, permittivity and Born charges with their ground state (12 atoms, 48 k-points, further k-points of its own for the field's response): 30 s on 16 vCPUs (Intel Xeon)."]}}